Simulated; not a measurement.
{"formula": "BaLaMgRuO6", "space_group": "I-4", "property": "relaxed structure and formation energy", "method": {"name": "r²SCAN", "program": "dft", "known_error": "On oxides and halides in our tests, it missed measured formation enthalpies by 0.07 eV per atom and volumes by 1% on average. Its competing phases and elements may have used any of our builds. Put on one zero, their energies agreed within 0.13 meV per atom in nine of ten, but about one magnetic run in fifty ended in another state."}, "notes": ["A learned potential took the relaxation's first steps, and DFT finished it. No distortion of lower symmetry was looked for, except any that an order of spins or orbitals brings, so the crystal may be unstable against one.", "The hull is built from a list of measured and predicted phases of these elements, in the same method. Most of those were relaxed by a learned potential and then loosely by DFT, which in a few left the potential's cell as it was.", "In our tests the cohesive energies of 22 transition metals missed by 0.4 eV per atom on average, and a compound carries its elements' errors in proportion.", "A label such as O1 counts that element's sites, in the structure's order.", "Our list of phases has no other structure of this formula, so none was compared.", "The relaxed crystal is itself among the listed phases, one from the Materials Project.", "Its gap is called direct or indirect in the zone of the magnetic cell, which is twice as large as the crystal's primitive cell and folds its bands.", "The calculation leaves out spin–orbit coupling, which is strong on Ru, and can change or remove the moments, and with them the order and any gap.", "r²SCAN can choose the wrong magnetic order, or give one to a crystal that really has none."], "caution": "Some of these results are doubtful; see the notes after them.", "structure": {"cell": {"a": 5.605, "c": 8.063}, "sites": [["Ba", "2a", 0, 0, 0], ["La", "2b", 0, 0, 0.5], ["Mg", "2c", 0, 0.5, 0.25], ["Ru", "2d", 0, 0.5, 0.75], ["O", "4f", 0, 0.5, 0.5074], ["O", "8g", 0.2007, 0.215, 0.7346]], "relaxed_in": "r²SCAN", "before_relaxation": {"source": "a calculated one from the Materials Project", "space_group": "I-4", "cell": {"a": 5.665, "c": 8.15}, "sites": [["Ba", "2a", 0, 0, 0], ["La", "2b", 0, 0, 0.5], ["Mg", "2c", 0, 0.5, 0.25], ["Ru", "2d", 0, 0.5, 0.75], ["O", "4f", 0, 0.5, 0.5066], ["O", "8g", 0.1969, 0.2103, 0.7326]]}}, "values": {"formation_energy_eV_per_atom": -2.653, "energy_above_hull_meV_per_atom": 14, "cohesive_energy_eV_per_atom": 5.76, "band_gap_eV": 1.19, "gap_is_direct": false, "least_direct_gap_eV": 1.34, "density_g_per_cm3": 6.53, "volume_Å3_per_atom": 12.66, "magnetic_order": "antiferromagnetic", "kind_of_order_is_decided_in_this_method": true, "net_moment_μB_per_formula_unit": 0.0, "dimensions_of_bonding": 3, "is_polar": false, "nearest_neighbours_Å": {"Ru–O": 1.96, "Mg–O": 2.07, "La–O": 2.51, "Ba–O": 2.7}, "neighbours": {"Ba": "12 O (4 at 2.70, 4 at 2.80 and 4 at 2.99 Å) [distorted BaO₁₂ cuboctahedron]", "La": "12 O (4 at 2.51, 4 at 2.80 and 4 at 3.15 Å) [distorted LaO₁₂ cuboctahedron]", "Mg": "6 O (4 at 2.07 and 2 at 2.08 Å) [MgO₆ octahedron, angles 87 to 93°]", "Ru": "6 O at 1.96 Å [RuO₆ octahedron, angles 86 to 94°]", "O1": "1 Ru at 1.96 Å, 1 Mg at 2.08 Å, 2 Ba at 2.80 Å and 2 La at 2.80 Å", "O2": "1 Ru at 1.96 Å, 1 Mg at 2.07 Å, 2 La at 2.51 and 3.15 Å and 2 Ba at 2.70 and 2.99 Å"}, "shortest_distances_of_other_pairs_Å": {"Ba–Mg": 3.45, "Ba–Ru": 3.45, "La–Mg": 3.45, "La–Ru": 3.45, "Ba–La": 3.96, "Mg–Ru": 3.96}, "lowest_mixture_of_other_formulas": [{"formula": "Ba3MgRu2O9", "space_group": "P6_3/mmc", "share_of_atoms": 0.5, "formation_energy_eV_per_atom": -2.339, "structure_is_from": "the Materials Project"}, {"formula": "La3Mg2RuO9", "space_group": "P2_1/c", "share_of_atoms": 0.5, "formation_energy_eV_per_atom": -2.994, "structure_is_by_analogy": true}], "energy_above_that_mixture_meV_per_atom": 14}, "notes_on_the_results": {"notes": ["Through its 12 O, Ba shares faces with 6 La, 4 Mg and 4 Ru, and corners with 12 Ba. Through its 12 O, La shares faces with 6 Ba, 4 Mg and 4 Ru, and corners with 12 La. Through its 6 O, Mg shares faces with 4 Ba and 4 La, and corners with 6 Ru. Through its 6 O, Ru shares faces with 4 Ba and 4 La, and corners with 6 Mg.", "The formation energy is relative to bcc Ba, double hcp La, hcp Mg, hcp Ru and O₂ molecules.", "Without a U, the gap in r²SCAN of a compound with moments on an open d shell can be several times too narrow."]}, "run_times": {"relaxation_and_ground_state": ["r²SCAN single point, 8 runs: from 8 s (10 atoms, 5×5×5 k-mesh, light settings) to 82 s (20 atoms, 150 k-points, spin-polarised) on 4 vCPUs, summing to 3.4 min.", "r²SCAN single point, 4 runs (spin-polarised): from 12 s (20 atoms, 72 k-points, light settings) to 48 s (10 atoms, 8×8×8 k-mesh) on 16 vCPUs (AMD EPYC), summing to 94 s.", "r²SCAN relaxation (10 atoms, 144 k-points, spin-polarised, 5 steps): 57 s on 4 vCPUs (AMD EPYC 7R43).", "r²SCAN single point with band energies, 2 runs (20 atoms, 150 k-points, spin-polarised): 19 s (bands at 15 k-points) and 32 s (bands at 89 k-points) on 16 vCPUs.", "r²SCAN single point with band energies (20 atoms, 150 k-points, bands at 44 k-points, spin-polarised): 74 s on 4 vCPUs (Intel Xeon 6975P-C).", "Together these used 61 vCPU-minutes."]}}